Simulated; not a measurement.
{"formula": "AgMg2InTe4", "space_group": "I-42m", "property": "surface energy and band edges", "of": {"face": "(0 0 1)", "termination": "half a plane of Mg, with 2 Te at 1.58 Å beneath it as cut"}, "method": {"name": "r²SCAN+rVV10 on a slab, with HSE06 for the band edges that are marked so", "program": "dft", "known_error": "In our tests on ten faces, ionisation energies were on average 0.4 eV off in HSE06 and 0.8 in r²SCAN, and up to 1.1 and 1.7 too low (MgO), and seven faces' affinities 0.3 and 0.4 eV off on average, and up to 0.9 and 1.2; the surface energy is untested."}, "notes": ["The band edges are the crystal's own, and leave out the face's states in the gap.", "The cut leaves half of one plane on each side, and a face that ends in a whole plane can have very different values.", "The cut breaks 9.5 Mg–Te (2.78 Å) bonds per nm², for the two new faces together.", "The slab is bare and stoichiometric. A learned potential (PET-OMat) chose its cut and starting positions, from which r²SCAN+rVV10 relaxed it, with its middle held. A reconstruction may have been missed.", "The remaining notes are on the crystal's structure and ground state.", "r²SCAN+rVV10 puts Cu's and Ag's filled d levels too high, so such a compound's gap is typically 0.6 to 1.1 eV too narrow, and can close.", "With spin–orbit coupling a gap in r²SCAN+rVV10 is usually too narrow, so it needn't be nearer the real one than the gap without."], "caution": "Some of these results are doubtful; see the notes after them.", "values": {"surface_energy_J_per_m2": 0.56, "ionisation_energy_eV": 6.41, "electron_affinity_eV": 4.76, "ionisation_energy_hse06_eV": 6.68, "electron_affinity_hse06_eV": 4.62, "gap_at_face_eV": 1.25, "filled_surface_states_above_valence_top_eV": 0.4, "tensile_surface_stress_averaged_over_directions_N_per_m": 0.0, "outer_atoms_move_out_from_slab_middle_A": {"Mg": -2.49}}, "structure": {"cell": {"a": 6.484, "c": 12.718}, "sites": [["Ag", "2a", 0, 0, 0], ["Mg", "4d", 0, 0.5, 0.25], ["In", "2b", 0, 0, 0.5], ["Te", "8i", 0.2496, 0.2496, 0.1259]], "relaxed_in": "r²SCAN+rVV10", "starting_structure": "a calculated one from the Alexandria database", "slab": {"atoms": 24, "thickness_A": 19.1, "surface_cell": {"a": 6.48, "b": 6.48, "gamma": 90.0}}}, "ground_state": {"method": "r²SCAN+rVV10", "program": "dft", "energy_above_hull_meV_per_atom": 9, "magnetic_order": "none"}, "notes_on_the_results": {"notes": ["Relaxing moves Mg atoms by up to 2.5 Å, so the values are of a face that has rearranged, and may no longer end as it was cut.", "The values leave out spin–orbit coupling, which takes the crystal's gap from 1.65 to 1.43 eV, and can move both band edges."]}, "run_times": {"this_property": ["The learned potential PET-OMat, first guess at the structure, which DFT may not use (8 atoms): 10 s on 4 vCPUs (Intel Xeon).", "The learned potential PET-OMat, screening and relaxations of candidate slabs, 3 runs (at most 128 atoms): from 53 s (1 face) to 6.0 min (13 faces) on 16 vCPUs (AMD EPYC), summing to 7.9 min.", "r²SCAN+rVV10 single point, 7 runs (cell with vacuum): from 18 s (48 atoms, 2 k-points) to 82 s (64 atoms, 8 k-points) on 16 vCPUs (AMD EPYC), summing to 4.2 min.", "r²SCAN+rVV10 single point, 6 runs: from 15 s (8 atoms, 54 k-points) to 96 s (16 atoms, 16 k-points, cell with vacuum) on 4 vCPUs, summing to 5.5 min.", "r²SCAN+rVV10 relaxation in a fixed cell, 6 runs (cell with vacuum): from 11 s (16 atoms, 9 k-points, 4 steps) to 84 s (64 atoms, 6 k-points, 4 steps) on 16 vCPUs (AMD EPYC), summing to 4.8 min.", "r²SCAN+rVV10 single point with band energies, 3 runs (cell with vacuum): from 29 s (24 atoms, 16 k-points, bands at 16 k-points) to 3.4 min (64 atoms, 8 k-points, bands at 14 k-points) on 16 vCPUs (AMD EPYC), summing to 4.8 min.", "r²SCAN+rVV10 single point with band energies (8 atoms, 32 k-points, bands at 1 k-point): 11 s on 4 vCPUs (AMD EPYC).", "HSE06 single point with band energies (8 atoms, 32 k-points, bands at 1 k-point): 38 s on 16 vCPUs (Intel Xeon).", "HSE06 single point, 2 runs (4 k-points, cell with vacuum): 3.7 min (16 atoms) and 5.7 min (24 atoms) on 16 vCPUs (AMD EPYC).", "HSE06 single point (48 atoms, 2 k-points, cell with vacuum): 36 min on 32 vCPUs (AMD EPYC).", "Together these used 28 vCPU-hours.", "These runs were for 3 cuts of its faces together."]}}